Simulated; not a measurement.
{"formula": "C5H12CdCl3N", "space_group": "Cc", "property": "band gap under pressure", "method": {"name": "r²SCAN+rVV10, from cells of slightly less and more volume with the shape and atoms relaxed, at 0 K", "program": "dft", "known_error": "In our tests of r²SCAN on nine mostly stiff crystals without moments, the gap's dE/d ln V was on average 1.0 eV from the measured one and its dE/dP 7 meV per GPa, though a soft crystal's error per GPa can be many times that."}, "notes": ["Its molecules, chains or layers are only weakly bound to one another, so the modulus, and any slope per GPa, is rough.", "The remaining notes are on the crystal's structure and ground state.", "The gap in r²SCAN+rVV10 is typically 20 to 30% too narrow, by our tests."], "caution": "The crystal's structure or ground state is in some doubt; see the notes after the results.", "structure": {"cell": {"a": 7.342, "b": 18.933, "c": 6.63, "beta": 94.51}, "sites": [["N", "4a", 0, 0.0873, 0.0084], ["H", "4a", 0.0281, 0.2566, 0.4326], ["H", "4a", 0.0224, 0.0749, 0.8616], ["H", "4a", 0.1267, 0.0885, 0.0869], ["H", "4a", 0.1496, 0.1931, 0.8883], ["H", "4a", 0.172, 0.1933, 0.3306], ["H", "4a", 0.1912, 0.2957, 0.0993], ["H", "4a", 0.2576, 0.2939, 0.746], ["H", "4a", 0.273, 0.3501, 0.4343], ["H", "4a", 0.3742, 0.3696, 0.8378], ["H", "4a", 0.4239, 0.453, 0.5634], ["H", "4a", 0.4531, 0.2599, 0.2988], ["H", "4a", 0.4552, 0.1899, 0.5999], ["Cd", "4a", 0.4639, -0.0003, 0.3587], ["C", "4a", 0.0218, 0.2159, 0.9333], ["C", "4a", 0.0478, 0.2248, 0.2987], ["C", "4a", 0.0603, 0.269, 0.1072], ["C", "4a", 0.3848, 0.3234, 0.7407], ["C", "4a", 0.4045, 0.3428, 0.5196], ["Cl", "4a", 0.2197, 0.4564, 0.1298], ["Cl", "4a", 0.2238, 0.0587, 0.5888], ["Cl", "4a", 0.4414, 0.1079, 0.1099]], "relaxed_in": "r²SCAN+rVV10", "starting_structure": "a measured one from the Crystallography Open Database"}, "values": {"gap_slope_with_pressure_meV_per_GPa": 72.7, "gap_slope_with_log_volume_eV": -1.26, "least_direct_gap_slope_with_log_volume_eV": -1.26, "hydrostatic_bulk_modulus_GPa": 17.3}, "ground_state": {"method": "r²SCAN+rVV10", "program": "dft", "energy_above_hull_meV_per_atom": 54, "band_gap_eV": 4.83, "magnetic_order": "none"}, "notes_on_the_results": {"notes": ["With 2% less and more volume (steps of 0.02 in ln V), and the shape and atoms relaxed, the pressure changes by +0.37 and −0.32 GPa, which is a bulk modulus of 17.3 GPa. Each 1% of volume changes a by 0.26%, b by 0.41% and c by 0.31%, and the angles too.", "The r²SCAN+rVV10 gap changes by +26 meV when squeezed and by −25 meV when stretched, so dE/d ln V is −1.26 eV and dE/dP is 72.7 meV per GPa.", "The gap stays direct, so the least direct gap has nearly the same slope.", "The remaining notes are on the crystal's structure and ground state.", "Its volume ends 7% smaller than in the measured structure from which it began. The calculation leaves out thermal and zero-point expansion.", "Learned potentials relaxed some other structures of this formula and put them higher, and DFT didn't calculate them, so one may still be lower."]}, "run_times": {"this_property": ["r²SCAN+rVV10 relaxation in a fixed cell, 7 runs (44 atoms, 90 k-points): from 25 s (1 step) to 1.7 min (6 steps) on 16 vCPUs (AMD EPYC), summing to 6.6 min.", "r²SCAN+rVV10 single point with band energies, 3 runs (44 atoms, 24 k-points): from 17 s to 18 s (both of those: bands at 33 k-points) on 16 vCPUs (AMD EPYC), summing to 52 s.", "Together these used 2.0 vCPU-hours."]}}